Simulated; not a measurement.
{"series": "surface segregation, as the face changes (dopant: Ca; its sublattice: cation sites; crystal: GaN; cover: H)", "what_changes": "the face", "about": "These values are gathered from the members' own records, and the series may have further members that aren't given here. A pair of members is compared in the methods that have both. The methods disagree on it if two put it in opposite orders, each by more than any stated margin, and it's otherwise too close to tell if one is within that margin. Signs are counted likewise. A percentage is null where the mean size is within the margin. Agreement between methods doesn't show that they're right.", "quantities": [{"quantity": "the segregation energy from a deep layer to the lowest site in the outermost layer of the atoms that it replaces, with any cover left in place, in eV", "methods_and_checks": ["Plane-wave PAW DFT on slabs in the DFT code, with no zero-point terms. The structures were relaxed with r²SCAN+rVV10, and any other method is a single point on those. This sort of step missed our check against measurements. Against 6 measured segregation enthalpies on Si(001) and Ge(001), r²SCAN+rVV10 was off by 0.29 eV on average (53% of their mean size), and too low in 4. On the same structures the error was 0.30 eV (53%) in HSE06-D3(BJ), 0.26 eV (47%) in rev-vdW-DF2, 0.28 eV (51%) in RPBE. Of 9 differences over 0.3 eV between those cases, r²SCAN+rVV10 had the right sign in 8, and was off by 0.39 eV (72%) on average. The references are all one laboratory's, from growth that may not have reached equilibrium, and no compound was checked. RPBE has no dispersion term, so can put a state that dispersion binds, as it does a large adsorbed molecule, far too high. The methods' agreement is therefore also counted without it. "], "members": [{"member": "(000-1), with one top atom in four uncovered", "note": "Its own record lists a doubt.", "r²SCAN+rVV10": -0.89, "HSE06-D3(BJ)": -1.24, "rev-vdW-DF2": -0.57, "RPBE": -0.65}, {"member": "(0001), with one top atom in four uncovered", "note": "Its own record lists a doubt. The program warned of one of its states in HSE06-D3(BJ).", "r²SCAN+rVV10": -1.85, "HSE06-D3(BJ)": -1.84, "rev-vdW-DF2": -1.68, "RPBE": -1.69}, {"member": "(0001)-2×2 with N adatoms", "note": "Its own record lists a doubt. The program warned of one of its states in HSE06-D3(BJ).", "r²SCAN+rVV10": -2.42, "HSE06-D3(BJ)": -2.84, "rev-vdW-DF2": -1.92, "RPBE": -1.88}], "agreement": {"margin": 0.03, "all methods but RPBE": {"on_each_member's_sign": {"agree": 3, "disagree": 0}, "on_each_pair's_order": {"agree": 3, "disagree": 0}}, "all methods": {"on_each_member's_sign": {"agree": 3, "disagree": 0}, "on_each_pair's_order": {"agree": 3, "disagree": 0}}, "HSE06-D3(BJ) against r²SCAN+rVV10": {"on_each_member's_sign": {"agree": 3, "disagree": 0}, "on_each_pair's_order": {"agree": 3, "disagree": 0}, "mean_difference": -0.253, "mean_absolute_difference_as_percent_of_the_mean_size": 15.1, "mean_absolute_difference_in_changes_between_members_as_percent_of_their_mean_size": 28.1}, "rev-vdW-DF2 against r²SCAN+rVV10": {"on_each_member's_sign": {"agree": 3, "disagree": 0}, "on_each_pair's_order": {"agree": 3, "disagree": 0}, "mean_difference": 0.33, "mean_absolute_difference_as_percent_of_the_mean_size": 19.2, "mean_absolute_difference_in_changes_between_members_as_percent_of_their_mean_size": 21.6}, "RPBE against r²SCAN+rVV10": {"on_each_member's_sign": {"agree": 3, "disagree": 0}, "on_each_pair's_order": {"agree": 3, "disagree": 0}, "mean_difference": 0.313, "mean_absolute_difference_as_percent_of_the_mean_size": 18.2, "mean_absolute_difference_in_changes_between_members_as_percent_of_their_mean_size": 24.8}}}, {"quantity": "the segregation energy from a deep layer to the lowest site in the second outermost layer of the atoms that it replaces, with any cover left in place, in eV", "methods_and_checks": ["Plane-wave PAW DFT on slabs in the DFT code, with no zero-point terms. The structures were relaxed with r²SCAN+rVV10, and any other method is a single point on those. This sort of step missed our check against measurements. Against 6 measured segregation enthalpies on Si(001) and Ge(001), r²SCAN+rVV10 was off by 0.29 eV on average (53% of their mean size), and too low in 4. On the same structures the error was 0.30 eV (53%) in HSE06-D3(BJ), 0.26 eV (47%) in rev-vdW-DF2, 0.28 eV (51%) in RPBE. Of 9 differences over 0.3 eV between those cases, r²SCAN+rVV10 had the right sign in 8, and was off by 0.39 eV (72%) on average. The references are all one laboratory's, from growth that may not have reached equilibrium, and no compound was checked. RPBE has no dispersion term, so can put a state that dispersion binds, as it does a large adsorbed molecule, far too high. The methods' agreement is therefore also counted without it. "], "members": [{"member": "(000-1), with one top atom in four uncovered", "note": "Its own record lists a doubt.", "r²SCAN+rVV10": -0.31, "HSE06-D3(BJ)": -0.61, "rev-vdW-DF2": -0.16, "RPBE": -0.16}, {"member": "(0001), with one top atom in four uncovered", "note": "Its own record lists a doubt. The program warned of one of its states in HSE06-D3(BJ).", "r²SCAN+rVV10": -0.14, "HSE06-D3(BJ)": -0.54, "rev-vdW-DF2": 0.05, "RPBE": 0.01}, {"member": "(0001)-2×2 with N adatoms", "note": "Its own record lists a doubt. The program warned of one of its states in HSE06-D3(BJ).", "r²SCAN+rVV10": -1.6, "HSE06-D3(BJ)": -1.55, "rev-vdW-DF2": -1.55, "RPBE": -1.69}], "agreement": {"margin": 0.03, "all methods but RPBE": {"on_each_member's_sign": {"agree": 2, "disagree": 1}, "on_each_pair's_order": {"agree": 3, "disagree": 0}}, "all methods": {"on_each_member's_sign": {"agree": 2, "disagree": 1}, "on_each_pair's_order": {"agree": 3, "disagree": 0}}, "HSE06-D3(BJ) against r²SCAN+rVV10": {"on_each_member's_sign": {"agree": 3, "disagree": 0}, "on_each_pair's_order": {"agree": 3, "disagree": 0}, "mean_difference": -0.217, "mean_absolute_difference_as_percent_of_the_mean_size": 36.6, "mean_absolute_difference_in_changes_between_members_as_percent_of_their_mean_size": 30.8}, "rev-vdW-DF2 against r²SCAN+rVV10": {"on_each_member's_sign": {"agree": 2, "disagree": 1}, "on_each_pair's_order": {"agree": 3, "disagree": 0}, "mean_difference": 0.13, "mean_absolute_difference_as_percent_of_the_mean_size": 19.0, "mean_absolute_difference_in_changes_between_members_as_percent_of_their_mean_size": 9.6}, "RPBE against r²SCAN+rVV10": {"on_each_member's_sign": {"agree": 2, "disagree": 0, "too_close_to_tell": 1}, "on_each_pair's_order": {"agree": 3, "disagree": 0}, "mean_difference": 0.07, "mean_absolute_difference_as_percent_of_the_mean_size": 19.0, "mean_absolute_difference_in_changes_between_members_as_percent_of_their_mean_size": 16.4}}}]}